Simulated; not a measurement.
{"reaction": "ZnH(SiMe3) → Zn + SiHMe3", "what": "Reductive elimination of H–SiMe3 from hydrido(trimethylsilyl)zinc, in the gas", "ligands": {"SiMe3": "trimethylsilyl"}, "about": "Each species is calculated as one uncharged molecule in vacuum, in its lowest form found, whatever its form in a real solid, liquid or vapour. Molecules are chosen to fill series, and some have never been made.", "series": ["Reductive elimination of H–SiMe3 from MH(SiMe3), in the gas", "Reductive elimination of H–X from ZnHX, in the gas"], "method": {"program": "The DFT code, in Gaussian basis sets, with all electrons and scalar relativity (X2C).", "structures": "Shapes, conformers and spins were searched with the learned potential OrbMol-v2. The lowest few of each spin were then relaxed in PBE0-D3(BJ), which also gave the harmonic vibrations. That used x2c-TZVPPall on C and H, and the energies' basis on other atoms.", "energies": "Single points on those structures, each with a search for lower electronic states, in x2c-TZVPPall (quadruple zeta from K on) with added diffuse functions, and with no counterpoise correction. Open shells are unrestricted, and so is a singlet where that lowers it. Each species has the spin that is lowest in ωB97M-V, which is the main method. ωB97M(2) is a double hybrid.", "CCSD(T)": "On restricted Hartree–Fock orbitals, in x2c-TZVPPall, plus MP2's change on going to x2c-QZVPPall with added diffuse functions. Hf to Hg instead have cc-pwCVTZ-PP and cc-pwCVQZ-PP, with core potentials. The valence is correlated, with any shells just under it, and the rest is frozen. It isn't extrapolated to a complete basis.", "thermal_terms": "An ideal gas at 1 bar, of rigid rotors with PBE0-D3(BJ)'s unscaled harmonic vibrations. The entropy of modes under about 100 cm⁻¹ is damped by Grimme's formula. Only one conformer counts, so entropies and free energies of floppy molecules are rough. All the methods share these terms, and the spin–orbit shift.", "charges_and_bond_orders": "Intrinsic charges and spin populations come from the DFT code's own form of intrinsic atomic orbitals, and bond orders are Wiberg–Mayer indices in similar orbitals.", "spin_orbit_coupling": "Only degenerate radicals' first-order lowering is counted, from their PBE0 orbitals, or for a free atom from the DFT code's built-in PBE atom."}, "check_against_measurements": "This reaction counts as unchecked, as the check had too few cases like it. On 16 measured enthalpies of reductive elimination (of H2, CH4, SiH4 or a halogen, mostly from groups 13 and 14), ωB97M-V is off by a mean of 11 kJ/mol (3.7%), and passes the marks that were set beforehand.", "check_of_the_search": "Of 139 random reactions that were searched again, with 2.5 times the effort and other random starts, 0 of 263 species and 2 of 32 saddles came out over 4 kJ/mol lower. The largest fall in a barrier was 41 kJ/mol (13%). The reaction enthalpies moved by a mean of 0.1 kJ/mol (0.04%). That leaves out 1 whose repeat hadn't ended.", "products_less_reactants": {"enthalpy_at_298_K_kJ_per_mol": {"ωB97M-V": -21.7, "PBE0-D3(BJ)": -13.2, "r²SCAN-D4": -4.0, "ωB97M(2)": -20.0, "CCSD(T)": -14.8}, "agreement": "The 5 values leave its sign open, as at least one is within 4 kJ/mol of zero. They span 18 kJ/mol, or 82% of ωB97M-V's.", "its_parts_kJ_per_mol": {"ωB97M-V electronic energy": -25.9, "spin–orbit shift": 0.0, "PBE0-D3(BJ) zero-point energy": 3.7, "heating to 298 K": 0.4}, "PBE0-D3(BJ)_entropy_at_298_K_J_per_mol_K": 106, "ωB97M-V_Gibbs_energy_at_1_bar_kJ_per_mol": {"298 K": -53, "500 K": -75, "700 K": -96}, "D3(BJ)_dispersion's_part_of_PBE0's_value_kJ_per_mol": 7.0}, "barrier": {"path": "One step, in the reactant's spin, in which a hydrogen moves from the centre to the ligand, which leaves. No other mechanism was searched, and one may be faster.", "no_result": "The learned potential OrbMol-v2 found a saddle point, but neither PBE0-D3(BJ) nor ωB97M-V gave one from it that joins these reactants and products. That doesn't show that there is none."}, "species": [{"species": "ZnH(SiMe3)", "name": "hydrido(trimethylsilyl)zinc", "formula": "C3H10SiZn", "spin": "singlet", "starts_relaxed": {"by the learned potential": 24, "by DFT, until clearly higher": 1}, "in_PBE0-D3(BJ)": {"bonds_to_the_centre": [{"ligand": "H", "count": 1, "distances_Å": {"Zn–H": 1.55}, "bond_order": 0.45, "relaxed_force_constant_N_per_m": 201, "ligand's_intrinsic_charge_e": -0.56}, {"ligand": "SiMe3", "count": 1, "distances_Å": {"Zn–Si": 2.376}, "bond_order": 0.58, "relaxed_force_constant_N_per_m": 128, "ligand's_intrinsic_charge_e": -0.39}], "angles_degrees": {"H–Zn–Si": [180]}, "centre's_charge_e": {"intrinsic": 0.95, "Bader": 0.44}, "dipole_moment_D": 0.99, "highest_filled_level_eV": -6.54, "orbital_gap_eV": 5.65, "zero_point_energy_kJ_per_mol": 307.9, "entropy_at_298_K_J_per_mol_K": 386, "strongest_harmonic_infrared_bands_[cm⁻¹,km/mol]": [[428, 109], [853, 89], [865, 157], [1266, 50], [1855, 431]], "atoms_Å": "Zn 0.000 0.000 0.000; H 1.219 0.352 0.890; C -3.030 -1.735 -0.474; Si -1.870 -0.541 -1.361; C -2.858 1.005 -1.802; C -1.324 -1.356 -2.973; H -3.886 -1.974 -1.112; H -2.528 -2.671 -0.223; H -3.416 -1.305 0.453; H -3.715 0.739 -2.428; H -2.251 1.725 -2.355; H -3.239 1.505 -0.909; H -0.777 -2.283 -2.788; H -2.196 -1.599 -3.587; H -0.677 -0.698 -3.556"}}, {"species": "Zn", "name": "zinc atom", "formula": "Zn", "spin": "singlet", "spins_tried": ["singlet", "triplet"], "in_PBE0-D3(BJ)": {"dipole_moment_D": 0.0, "highest_filled_level_eV": -6.69, "orbital_gap_eV": 6.14, "zero_point_energy_kJ_per_mol": 0.0, "entropy_at_298_K_J_per_mol_K": 161, "atoms_Å": "Zn 0.000 0.000 0.000"}}, {"species": "SiHMe3", "name": "trimethylsilane", "formula": "C3H10Si", "smiles": "C[SiH](C)C", "spin": "singlet"}], "run_times": ["search over shapes, conformers and spins, with the learned potential OrbMol-v2, 2 runs (14 to 15 atoms): 14 to 49 s each on 4 vCPUs (AMD EPYC).", "PBE0-D3(BJ) relaxations and vibrations, in the DFT code (15 atoms): 101 s on 8 vCPUs (AMD EPYC).", "single points in four functionals, with PBE0's charges and bond orders, in the DFT code (15 atoms): 90 s on 8 vCPUs (AMD EPYC).", "PBE0-D3(BJ) relaxations and vibrations, in the DFT code, 2 runs (1 to 14 atoms): 7 to 22 s each on 4 vCPUs (AMD EPYC).", "single points in four functionals, with PBE0's charges and bond orders, in the DFT code, 2 runs (1 to 14 atoms): 11 to 44 s each on 4 vCPUs (AMD EPYC).", "CCSD(T) in a triple-zeta basis, and MP2 in a quadruple-zeta one, in the DFT code, 2 runs (14 to 15 atoms): 29 to 113 s each on 16 vCPUs (AMD EPYC, Intel Xeon).", "CCSD(T) in a triple-zeta basis, and MP2 in a quadruple-zeta one, in the DFT code (1 atoms): 3 s on 4 vCPUs (AMD EPYC).", "search for the saddle point, with the learned potential OrbMol-v2 (15 atoms): 408 s on 4 vCPUs (Intel Xeon).", "PBE0-D3(BJ) saddle search and vibrations, in the DFT code (15 atoms): 509 s on 8 vCPUs (AMD EPYC).", "ωB97M-V saddle search, relaxations and vibrations, in the DFT code (15 atoms): 1,234 s on 8 vCPUs (AMD EPYC)."]}